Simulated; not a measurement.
{"property": "adsorption energy", "adsorbate": "EtNH2", "adsorbate_name": "ethylamine", "adsorbate_formula": "C2H7N", "surface": "bare Mo(110)", "series": ["Adsorption of ammonia and the primary amines, RNH2, on bare Mo(110), changing the group R", "Adsorption of ethyl compounds, EtX, on bare Mo(110), changing the head group X", "Adsorption of EtNH2 on the close-packed faces of bare metals, changing the metal", "Adsorption of EtNH2 on the metals, nitrides and oxides that meet in selective deposition, changing the surface"], "definition": "The energy of the slab with one adsorbate, less those of the relaxed clean slab and the free adsorbate, so that a negative one means binding. It has no zero-point, thermal or spin–orbit term.", "method": "Plane-wave PAW DFT, with a dipole correction and Gaussian smearing of 0.2 eV, extrapolated to none. r²SCAN+rVV10 relaxed the slabs at a cutoff of 570 eV with a Γ-centred 3×3 mesh. rev-vdW-DF2 and vdW-DF2 each relaxed the lowest structure and its references again, with no search of its own (so a looser form may be lower in it) and with the slab scaled to its own lattice, at 510 eV (570 for vdW-DF2). The free adsorbate is in a box, at Γ with 0.01 eV of smearing, relaxed from a conformer that the learned potential OrbMol chose. The DFT code's cutoffs are the middle of a smooth edge, and its single points have its search for lower electronic states. The slab's runs have no spin.", "slab": "The slab was cut from the bulk crystal, with 4 atomic layers. The lowest 2 are held at the bulk's places. Its cell has 64 Mo, and one adsorbate on one side, which is 0.89 per nm².", "search": "The learned potential PET-MAD with D3 and another learned potential proposed poses from 240 starts and 48 further moves. DFT took a few steps in 10 trials, and went on to relax 4. The search was for the whole molecule, and didn't look for its reactions, whose products may lie much lower. Starts were put in contact, so a barrier may lie between the gas and a structure here.", "known_errors": "Against 16 measured energies of NH₃ and small organic molecules on Cu, Ag, Au and Pt, r²SCAN+rVV10 failed our check. It missed them by 0.22 eV on average (31% of their mean), always binding too strongly, and changes between like cases by 0.22 eV (42%). The other methods' errors in the energies were 11% in rev-vdW-DF2, 34% in vdW-DF2 and 55% in RPBE (4 cases). Against the RPA on its own structures, on Cu, Ru, Mo and TiN, r²SCAN+rVV10 bound molecules more strongly by 0.42 eV on average (44%, in 38 cases), and atoms and radicals by 0.45 eV (12%, in 17). rev-vdW-DF2 did so by 21% and 13%. In 70 random cases, two searches that were at least as thorough as this one differed by over 0.05 eV in five (by up to 1.2 eV, or about 50%), and in a sixth only one of them found a minimum with the molecule whole. So a lower structure is missed in a few per cent or more. In 25 cases, 1.3 to 2 times the area moved the energy by 0.02 eV on average (1%), and 0.19 at most. On ten metallic faces two more held layers moved CO's and O's energies by 0.06 eV on average (2%), and by 0.13 at most.", "adsorption_energy_eV": {"r²SCAN+rVV10": -1.46, "rev-vdW-DF2": -1.34, "vdW-DF2": -1.04}, "agreement": "The 3 functionals agree on the sign. They span 0.42 eV, or 29% of r²SCAN+rVV10's value.", "log10_of_the_desorption_rate_per_s": {"about": "Only an estimate, which takes the binding energy for the barrier. Its prefactor of 1e16 per second is assumed, and could be off by two or three powers of ten. Each 0.1 eV of error in the energy is about another, and r²SCAN+rVV10 mostly binds too strongly, so the true rate is probably higher, and may lie outside the range. A reaction may come first.", "150 °C": {"r²SCAN+rVV10": -1, "range_over_the_functionals": [-1, 4]}, "300 °C": {"r²SCAN+rVV10": 3, "range_over_the_functionals": [3, 7]}}, "in_r²SCAN+rVV10": {"geometry": {"about": "A bond here is a distance within 0.4 Å of the sum of two covalent radii, or 0.3 Å with H.", "binding": "Its N is bonded to 1 Mo of the surface.", "bonds_to_the_surface": {"adsorbate N (which had bonds to 1 C and 2 H) to surface Mo": {"ang": [2.29], "bond_index_ICOBI": [0.36]}}, "height_of_its_lowest_N_over_the_outermost_Mo_ang": 2.41, "its_most_changed_bonds_free_and_adsorbed_ang": {"C–N": [[1.464, 1.481]]}, "angles_free_and_adsorbed_deg": {"at its bonded N": [[106.4, 109.8, 110.5], [105.7, 109.6, 109.6]]}, "largest_move_in_the_slab_but_for_H_ang": {"Mo": 0.14}, "shortest_distance_to_its_periodic_images_ang": 8.0}, "parts_of_the_energy_eV": {"straining_the_slab": 0.1, "straining_the_adsorbate": 0.02, "joining_the_two_in_those_shapes": -1.58}, "rVV10's_term_within_the_whole_eV": -0.3, "bader_charges_e": {"net_on_the_adsorbate's_atoms": 0.04, "at_its_closest_bonds_before_and_after": {"adsorbate N (which had bonds to 1 C and 2 H)": [-1.04, -1.12], "surface Mo": [-0.07, 0.21]}}, "dipole_of_the_free_adsorbate_debye": 1.26, "work_function_clean_and_covered_eV": [4.74, 3.81], "d_band_centre_of_the_clean_site_from_the_fermi_level_eV": {"Mo": -0.22}, "structure": {"about": "In Å, from the slab's nearest atom, with z along the outward normal.", "cell_ang": [[10.891, 0.0, 0.0], [-3.63, 10.268, 0.0], [0.0, 0.0, 28.0]], "adsorbate": ["C 0.18 -1.17 4.52", "C -0.01 -1.34 3.03", "N 0.09 -0.06 2.28", "H -0.58 -0.51 4.94", "H 0.10 -2.14 5.02", "H 1.16 -0.76 4.75", "H 0.75 -2.01 2.61", "H -0.98 -1.77 2.79", "H 0.96 0.41 2.53", "H -0.65 0.57 2.58"], "nearest_atoms_of_the_slab": ["Mo 0.00 0.00 0.00", "Mo 0.92 -2.58 -0.15", "Mo -1.82 -2.58 -0.15", "Mo 2.75 0.01 -0.16", "Mo -0.89 2.58 -0.15", "Mo -2.72 -0.01 -0.15", "Mo 1.84 2.58 -0.14", "Mo 3.65 -2.57 -0.13", "Mo 1.83 -5.14 -0.13", "Mo -0.89 -5.14 -0.13"]}}, "as_the_other_functionals_relaxed_it": {"rev-vdW-DF2": {"lattice_longer_by_percent": 0.1, "bond_from_its_N_to_Mo_ang": 2.29}, "vdW-DF2": {"lattice_longer_by_percent": 2.7, "bond_from_its_N_to_Mo_ang": 2.39}}, "orbital_levels_from_the_vacuum_eV": {"about": "An empty level within 1.2 eV of the vacuum is left out.", "r²SCAN+rVV10": {"free_adsorbate": {"highest_filled": -5.68}}}, "runs_below": "They are those on the slab with its adsorbate, and any that ran out of memory. The references' had like inputs, and are left out with their warnings. The first steps were stopped after six on purpose, which the DFT code can call a failure.", "run_times": ["relaxations with a learned potential, and not DFT (74 atoms): 18 s on one shared H100.", "search for poses with the learned potential PET-MAD-S 1.6.0 and D3 (74 atoms): 691 s on 16 vCPUs (AMD EPYC).", "r²SCAN+rVV10 first steps from several poses in the DFT code, 3 runs (74 atoms): 1,241 to 2,102 s each on 8 vCPUs (AMD EPYC).", "r²SCAN+rVV10 relaxation, 4 runs (74 atoms): 180 to 1,562 s each on 8 vCPUs (AMD EPYC, Intel Xeon).", "run in the DFT code that needed more memory, 2 runs: 310 to 670 s each on 8 vCPUs (AMD EPYC, Intel Xeon).", "r²SCAN+rVV10 single point (74 atoms): 642 s on 16 vCPUs (Intel Xeon).", "r²SCAN+rVV10 single point, 3 runs (74 atoms): 290 to 369 s each on 8 vCPUs (AMD EPYC).", "rev-vdW-DF2 relaxation (74 atoms): 1,241 s on 8 vCPUs (Intel Xeon).", "rev-vdW-DF2 single point (74 atoms): 382 s on 8 vCPUs (Intel Xeon).", "vdW-DF2 relaxation (74 atoms): 1,455 s on 8 vCPUs (Intel Xeon).", "vdW-DF2 single point (74 atoms): 155 s on 16 vCPUs (Intel Xeon)."]}